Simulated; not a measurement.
{"formula": "HfRu", "space_group": "Pm-3m", "property": "relaxed structure and ground state", "method": {"name": "PBE", "program": "VASP 6.6.1", "in_general": "The crystal is relaxed with density functional theory in VASP, a plane-wave PAW code, using PBE, a GGA functional, with spin. DFT starts from a learned potential's guess (PET-MAD or PET-OMat) where that lies near the starting structure, and from the starting structure too where the guess goes far. A few collinear magnetic orders are tried wherever a moment survives, and the relaxation keeps the starting symmetry unless such an order lowers it. All this is at 0 K, for perfectly ordered crystals, without zero-point energy, spin–orbit coupling, a Hubbard U or long-range dispersion forces. VASP gives the energies, forces and stresses, and our own optimiser moves the atoms and the cell, with the stress corrected for the finite cutoff."}, "structure": {"cell": {"a": 3.245}, "sites": [["Hf", "1a", 0, 0, 0], ["Ru", "1b", 0.5, 0.5, 0.5]], "relaxed_in": "PBE", "starting_structure": "a measured one from the Crystallography Open Database", "before_relaxation": {"space_group": "Pm-3m", "cell": {"a": 3.233}, "sites": [["Hf", "1a", 0, 0, 0], ["Ru", "1b", 0.5, 0.5, 0.5]]}}, "values": {"volume_Å3_per_atom": 17.09, "density_g_per_cm3": 13.58, "formation_energy_eV_per_atom": -0.779, "band_gap_eV": 0.0, "magnetic_order": "none"}, "measured": ["Measured at an unlisted temperature: a = 3.233 Å (Moscow university chemistry bulletin 27, 96, 1972; COD 1538250). The relaxed volume is 1.1% larger."], "notes_on_the_results": {"notes": ["Relaxed HfRu: space group Pm-3m, 2 atoms in the primitive cell, 17.09 Å³ per atom, 13.58 g/cm³", "Neighbours: Hf has 8 Ru at 2.81 Å and 6 Hf at 3.25 Å. Ru has 8 Hf at 2.81 Å and 6 Ru at 3.25 Å.", "Formation energy: −0.779 eV per atom, from hcp Hf (space group P6_3/mmc) and hcp Ru (space group P6_3/mmc).", "Magnetism: no moments. No lower state came from starting with parallel spins.", "Band gap (PBE): none, so it is a metal. Its electrons could fill whole bands, but these overlap the next by at least 1.60 eV. The density of states at the Fermi level, averaged over about 0.1 eV, is 0.20 per eV per atom."]}, "run_times": {"this_calculation": ["VASP, PBE single point, 3 runs (2 atoms, light settings): from 9 s (1,372 k-points) to 17 s (1,372 k-points, spin-polarised) on 16 vCPUs (AMD EPYC), summing to 37 s.", "The learned potential PET-OMat, finite-difference Hessian to precondition DFT's relaxation, 2 runs (2 atoms): 11 to 12 s each on 4 vCPUs (Intel Xeon).", "VASP, PBE relaxation, 2 runs (2 atoms): 13 s (1,372 k-points, 2 steps) and 15 s (3,456 k-points, 1 step) on 16 vCPUs.", "VASP, PBE single point with band energies (2 atoms, 1,372 k-points, bands at 140 k-points): 12 s on 16 vCPUs (Intel Xeon).", "Together these used 22 vCPU-minutes."]}}